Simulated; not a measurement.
{"formula": "Zn3Sb4O6F6", "space_group": "I-43m", "property": "infrared spectrum", "method": {"name": "r²SCAN, from the harmonic vibrations at Γ and the Born charges", "program": "dft", "known_error": "In our tests of r²SCAN on 200 measured infrared and Raman lines of 41 crystals, half of the frequencies were within 1.6% and nine in ten within 7%, soft ones worst, but no intensity was compared with a measurement."}, "notes": ["Only a few kinds of bond are examined in naming a mode's motion, so it may also stretch others.", "The lines are at their harmonic, transverse frequencies, and a negative one is imaginary. Stability away from Γ wasn't calculated. Intensities are areas, averaged over directions and for a mole of the formula as it's written. A relative one has the largest as 100, and is null where symmetry forbids the line. Only the main shares of the kinetic energy are given.", "The values leave out spin–orbit coupling.", "The remaining notes are on the crystal's structure and ground state.", "The gap in r²SCAN is typically 20 to 30% too narrow, by our tests."], "caution": "Some of these results are doubtful; see the notes after them.", "values": {"infrared_active_lines": 9, "strongest_line_cm-1": null, "as_calculated_for_the_unstable_structure": {"strongest_line_cm-1": 719, "its_intensity_km_per_mol": 3470, "total_intensity_km_per_mol": 8920, "highest_polar_longitudinal_frequency_cm-1": 771, "lines": [{"frequency_cm-1": -40, "symmetry": "T1", "relative_intensity": null, "raman_active": false, "kinetic_energy": "F 57%, Sb 29%"}, {"frequency_cm-1": 94, "symmetry": "T2", "relative_intensity": 24, "raman_active": true, "kinetic_energy": "F 43%, Sb 30%, Zn 26%"}, {"frequency_cm-1": 100, "symmetry": "T1", "relative_intensity": null, "raman_active": false, "kinetic_energy": "Sb 55%, F 39%"}, {"frequency_cm-1": 131, "symmetry": "T1", "relative_intensity": null, "raman_active": false, "kinetic_energy": "F 89%"}, {"frequency_cm-1": 140, "symmetry": "T2", "relative_intensity": 29, "raman_active": true, "kinetic_energy": "F 50%, Zn 41%"}, {"frequency_cm-1": 147, "symmetry": "T2", "relative_intensity": 0, "raman_active": true, "kinetic_energy": "Sb 44%, Zn 42%"}, {"frequency_cm-1": 177, "symmetry": "T2", "relative_intensity": 0, "raman_active": true, "kinetic_energy": "F 86%"}, {"frequency_cm-1": 180, "symmetry": "E", "relative_intensity": null, "raman_active": true, "kinetic_energy": "Sb 89%"}, {"frequency_cm-1": 197, "symmetry": "T1", "relative_intensity": null, "raman_active": false, "kinetic_energy": "O 69%, Zn 21%"}, {"frequency_cm-1": 239, "symmetry": "T2", "relative_intensity": 27, "raman_active": true, "kinetic_energy": "Zn 47%, O 27%, Sb 23%"}, {"frequency_cm-1": 242, "symmetry": "T1", "relative_intensity": null, "raman_active": false, "kinetic_energy": "Zn 69%, O 19%"}, {"frequency_cm-1": 250, "symmetry": "A1", "relative_intensity": null, "raman_active": true, "kinetic_energy": "Sb 100%"}, {"frequency_cm-1": 289, "symmetry": "A2", "relative_intensity": null, "raman_active": false, "kinetic_energy": "F 100%", "motion": "stretches Zn–F"}, {"frequency_cm-1": 297, "symmetry": "T2", "relative_intensity": 17, "raman_active": true, "kinetic_energy": "O 56%, Sb 30%"}, {"frequency_cm-1": 329, "symmetry": "E", "relative_intensity": null, "raman_active": true, "kinetic_energy": "F 51%, O 41%", "motion": "stretches Zn–F"}, {"frequency_cm-1": 399, "symmetry": "T2", "relative_intensity": 24, "raman_active": true, "kinetic_energy": "F 87%", "motion": "stretches Zn–F"}, {"frequency_cm-1": 480, "symmetry": "T2", "relative_intensity": 36, "raman_active": true, "kinetic_energy": "O 93%"}, {"frequency_cm-1": 517, "symmetry": "E", "relative_intensity": null, "raman_active": true, "kinetic_energy": "O 49%, F 48%", "motion": "stretches Zn–F"}, {"frequency_cm-1": 550, "symmetry": "A1", "relative_intensity": null, "raman_active": true, "kinetic_energy": "O 100%"}, {"frequency_cm-1": 582, "symmetry": "T1", "relative_intensity": null, "raman_active": false, "kinetic_energy": "O 95%", "motion": "stretches Sb–O"}, {"frequency_cm-1": 719, "symmetry": "T2", "relative_intensity": 100, "raman_active": true, "kinetic_energy": "O 93%", "motion": "stretches Sb–O"}]}}, "structure": {"cell": {"a": 8.167}, "sites": [["Zn", "6b", 0, 0.5, 0.5], ["Sb", "8c", 0.1608, 0.1608, 0.1608], ["O", "12e", 0.2498, 0, 0], ["F", "12d", 0.25, 0.5, 0]], "relaxed_in": "r²SCAN", "starting_structure": "a measured one from the Crystallography Open Database"}, "ground_state": {"method": "r²SCAN", "program": "dft", "energy_above_hull_meV_per_atom": 0, "magnetic_order": "none"}, "notes_on_the_results": {"notes": ["By symmetry, the optical modes are 2A1 + 3E, seen in Raman spectra alone; 9T2, seen in both Raman and infrared spectra; and A2 + 6T1, seen in neither.", "No line or strength counts as a value, since the structure is unstable.", "The Born charges, as means over directions and each element's atoms, are 2.49 for Zn, 3.23 for Sb, −1.92 for O and −1.47 for F. A line's dipole needn't follow from the mean Born charges, since their principal values run from −3.16 to −0.89 for O. A flat surface's strongest phonon polariton, at which the permittivity is −1, lies at 757 cm⁻¹.", "An imaginary frequency means that in r²SCAN the crystal would distort along that vibration. Moving the atoms along the vibration at 40i cm⁻¹ would lower the space group to I-4, R3 or Cm, or further, depending on how its components are combined."]}, "run_times": {"this_property": ["r²SCAN DFPT Γ-point phonons, permittivity and Born charges with their ground state (19 atoms, 32 k-points, further k-points of its own for the field's response): 40 s on 16 vCPUs (AMD EPYC)."]}}